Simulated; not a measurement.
{"formula": "V3Pd2Pt3", "space_group": "Immm", "property": "magnetic ground state among collinear orders", "method": {"name": "r²SCAN", "program": "dft", "known_error": "On metals of V to Ni other than oxides and halides in our tests, it told rightly whether a magnet has a net moment or is an antiferromagnet in 82 of 96, made strong magnets' net moments 14% too large on average, and gave moments to 13 of 22 that have no magnetic order. Its competing phases and elements may have used any of our builds. Put on one zero, their energies agreed within 0.13 meV per atom in nine of ten, but about one magnetic run in fifty ended in another state."}, "notes": ["The moments are spins alone, and a site's is that within a sphere whose radius is about 0.4 of its atom's shortest bond.", "A label such as V1 counts that element's sites, in the structure's order.", "The values with spin–orbit coupling rest on a further run, with no atom moved and the spins started along c. All the others leave it out.", "Plain r²SCAN's moments in the antiferromagnetic metals that we tested were about right where the measured ones are large, but 1 to 2 μB too high where those are about 2 μB or less. Plain r²SCAN also gives moments, small or large, to many metals that have no magnetic order.", "r²SCAN's large moments on V made several metals' volumes over 5% too large in our tests."], "caution": "Some of these results are doubtful; see the notes after them.", "values": {"magnetic_order": "antiferromagnetic", "kind_of_order_is_decided_in_this_method": true, "net_moment_μB_per_formula_unit": 0.0, "site_moments_μB": {"V1": [1.65, -1.65], "V2": [1.7, -1.7]}, "with_spin_orbit": {"sizes_of_spin_moments_μB": {"V": 1.64}}, "without_it_on_the_same_k_points": {"sizes_of_spin_moments_μB": {"V": 1.68}}, "list_of_orders": [{"order": "spins opposed in half of the V1–V2 pairs at 2.78 Å, all of the V1–V1 pairs at 3.80 Å, none of the V2–V2 pairs at 3.98 Å and half at 4.71 Å", "energy_meV_per_magnetic_atom": -28}, {"order": "the ground state's order (spins opposed in half of the V1–V2 pairs at 2.78 Å, all of the V1–V1 pairs at 3.80 Å, all of the V2–V2 pairs at 3.98 Å and half at 4.71 Å)", "energy_meV_per_magnetic_atom": -27}, {"order": "spins opposed in all of the V1–V2 pairs at 2.78 Å, none of the V1–V1 pairs at 3.80 Å, none of the V2–V2 pairs at 3.98 Å and all at 4.71 Å", "energy_meV_per_magnetic_atom": -25}, {"order": "spins opposed in all of the V1–V2 pairs at 2.78 Å, none of the V1–V1 pairs at 3.80 Å, none of the V2–V2 pairs at 3.98 Å and none at 4.71 Å (1.2 μB on V)", "energy_meV_per_magnetic_atom": 0}]}, "structure": {"cell": {"a": 3.792, "b": 3.898, "c": 15.797}, "sites": [["V", "2a", 0, 0, 0], ["V", "4j", 0.5, 0, 0.3717], ["Pd", "4i", 0, 0, 0.2527], ["Pt", "2c", 0.5, 0.5, 0], ["Pt", "4j", 0.5, 0, 0.1202]], "relaxed_in": "r²SCAN", "starting_structure": "a calculated one from the Alexandria database"}, "ground_state": {"method": "r²SCAN", "program": "dft", "energy_above_hull_meV_per_atom": 57}, "notes_on_the_results": {"notes": ["By their coarse meshes of k-points, the list's energies can be several meV off.", "Spins are opposed in half of the V1–V2 pairs at 2.81 Å and in all of the V1–V1 pairs at 3.79 Å.", "This is the lowest state found from 12 collinear starts. The list's distances and energies, per V, are from rougher runs with fewer k-points, on the structure relaxed from parallel spins. With the two compared states relaxed and with the full k-points, this state lies 35 meV per V below the state that parallel spins led to. The order that is lowest in the list has no final run to set against this one, so the pattern of the opposed spins is in doubt. Some spins of a parallel start turned over by themselves, so there is no relaxed parallel state to compare with. The list leaves out further states, from −13.6 up.", "In its magnetic order, a distortion strains the crystal by up to 0.3% and shifts atoms by up to 0.03 Å, which is averaged out in the structure that is given."]}}